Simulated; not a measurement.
{"formula": "SrBiVO5", "space_group": "P-1", "property": "elastic stiffness", "method": {"name": "r²SCAN, from the stresses under strains of about 1% with the atoms relaxed, at 0 K", "program": "dft", "known_error": "In our tests of r²SCAN on semiconductors and insulators without moments, the bulk modulus was typically 6% from the measured one (167 crystals), and the shear modulus 4%, mostly too high (57)."}, "notes": ["The constants are the independent ones, in Voigt's notation, with x along a and y in the plane of a and b.", "The first three moduli are a polycrystal's, as Hill's means of Reuss's and Voigt's bounds, and they give the sound speeds and the Debye temperature. The hydrostatic bulk modulus is a single crystal's, in the limit of zero pressure. The minimum conductivity is Cahill's estimate of what vibrations alone would carry in the same solid fully disordered, at high temperature, and isn't the crystal's.", "An elastically stable crystal can still have unstable vibrations.", "The values leave out spin–orbit coupling."], "caution": "Some of these results are doubtful; see the notes after them.", "structure": {"cell": {"a": 5.826, "b": 7.067, "c": 7.164, "alpha": 105.28, "beta": 111.26, "gamma": 99.52}, "sites": [["Sr", "2i", 0.1853, 0.1131, 0.326], ["Bi", "2i", 0.4112, 0.7475, 0.9697], ["V", "2i", 0.1801, 0.6568, 0.3711], ["O", "2i", 0.0464, 0.4059, 0.2026], ["O", "2i", 0.0482, 0.2255, 0.6301], ["O", "2i", 0.2596, 0.9976, 0.9698], ["O", "2i", 0.3714, 0.6718, 0.6255], ["O", "2i", 0.3863, 0.8029, 0.3047]], "relaxed_in": "r²SCAN", "starting_structure": "a calculated one from the Open Quantum Materials Database"}, "values": {"bulk_modulus_GPa": 41.4, "shear_modulus_GPa": 26.7, "young_modulus_GPa": 65.9, "poisson_ratio": 0.23, "elastically_stable": true, "elastic_constants_GPa": {"C11": 75.5, "C12": 22.9, "C13": 24.7, "C22": 96.4, "C23": 15.3, "C33": 98.9, "C44": 27.5, "C55": 40.7, "C66": 23.8, "C14": -2.1, "C15": 0.3, "C16": 12.8, "C24": 2.9, "C25": 13.2, "C26": -3.4, "C34": -6.0, "C35": -16.2, "C36": 17.9, "C45": 18.8, "C46": 4.5, "C56": 6.9}, "density_g_per_cm3": 5.59, "hydrostatic_bulk_modulus_GPa": 38.7, "bulk_modulus_bounds_GPa": [38.7, 44.1], "shear_modulus_bounds_GPa": [21.1, 32.3], "universal_anisotropy_index": 2.8, "bulk_over_shear_modulus": 1.55, "young_moduli_along_x_y_z_GPa": [60.1, 74.6, 65.7], "linear_compressibilities_along_x_y_z_per_TPa": [10.9, 5.21, 9.81], "longitudinal_sound_speed_km_per_s": 3.71, "transverse_sound_speed_km_per_s": 2.18, "mean_sound_speed_km_per_s": 2.42, "debye_temperature_K": 287, "minimum_lattice_thermal_conductivity_W_per_m_K": 0.71}, "ground_state": {"method": "r²SCAN", "program": "dft", "energy_above_hull_meV_per_atom": 0, "magnetic_order": "none"}, "notes_on_the_results": {"notes": ["The crystal is so anisotropic that its polycrystal's shear modulus, and what follows from that, is only a rough guide.", "The remaining notes are on the crystal's structure and ground state.", "Without spin–orbit coupling, a wide gap in r²SCAN of an oxide of Bi is typically within about 10% of the measured edge of absorption."]}, "run_times": {"this_property": ["r²SCAN relaxation in a fixed cell for the elastic constants, 13 runs (16 atoms, 80 k-points): from 17 s (2 steps) to 31 s (6 steps) on 16 vCPUs (AMD EPYC), summing to 5.5 min."]}}